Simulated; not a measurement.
{"material": "amorphous Si₂₀Ge₁₉As₁₅Te₄₆", "family": "selector and phase-change alloys", "design": {"base": "Te", "second": "Si", "second_percent": 20, "third": "Ge", "third_percent": 19, "fourth": "As", "fourth_percent": 15}, "nominal_atomic_percent": {"As": 15.0, "Ge": 19.0, "Si": 20.0, "Te": 46.0}, "method": "One cell of this glass, which learned potentials quenched from the melt and DFT then relaxed. One cell's values scatter about the glass's. The melts were cooled under a load, which was chosen to bring six trial glasses near their measured densities. So fast a quench leaves more disorder than a real glass has, and the composition may really crystallise or unmix. The cells were relaxed in r²SCAN+rVV10 at one k-point, without spin, first by VASP and then more tightly by our DFT code, which moved this cell's atoms by up to 0.38 Å. The density, the neighbours, the spectrum and HSE06's levels are our DFT code's, of the cells as it left them. The moduli, the formation energy and any dielectric constant are VASP's, of the cells as VASP had left them. A cell counts as relaxed if no force is over 0.15 eV/Å. A learned potential proposes how the ions follow a strain or a field, and directions in which it slides are pinned. That can leave one cell's modulus a fifth too high. The moduli are Voigt's averages, an upper bound. Neighbours are counted within 0.4 Å of the sum of their covalent radii but not across four-membered rings, and their means are over the atoms. The mean bond length averages each kind of bond's median. The formation energy is from the elements' crystals and molecules, whose runs had their own cutoff and k-meshes, with no correction. The electrons' responses are plain r²SCAN's. The spectrum is our DFT code's, of independent electrons on a 2×2×2 mesh, with the empty bands raised by HSE06's shift. Tauc's line is fitted where α is 100,000 to 400,000 per cm. The index is at 1550 nm, from that spectrum alone. The index leaves out the defects' absorption, below the Tauc gap or under 0.25 eV in r²SCAN. From that cut up to the foot of the range of Tauc's fit, or to 0.2 eV above the cut if that is higher, ε₂ is capped by a curve of Tauc's form, (1 − cut/E)², which is scaled to meet the spectrum there, so that ε₂ falls to zero with no step. That shape is a choice. The cut, and the share of ε₂ that the cap keeps, are the whole glass's. A nearly gapless cell's index can be a fifth from the others'. In plain r²SCAN this cell's gap is 0.50 eV at Γ, but 0.12 eV on the spectrum's mesh, so a gap at Γ overstates its band gap.", "check_against_measurements": {"summary": "Against measurements on chalcogenide films and glasses, this method's mean error, and its root-mean-square error in a change, were: density 3% low and 4% (32 cases, and 1 with no value); Young's modulus 14% low and 20% (32 cases); index 7% high and 11% (18 cases); dielectric constant κ 4% high and 24% (8 cases, and 2 with no value); Tauc gap 22% low and 29% (27 cases). Over amorphous materials of all sorts, they were 1% high and 2% for 50 bond lengths, and 1% high and 13% for 53 coordination numbers. Between like materials the Tauc gap did no better than predicting no change. There were too few cases to judge dielectric constant κ. No formation energy or thermal conductivity was compared. The check didn't have the cap on the spectrum, or our DFT code's relaxation, spectra and levels, so the errors with those are untested.", "properties": {"density": {"bar": "met", "least_change_taken_as_resolved": "10%"}, "Young's modulus": {"bar": "missed, with an error in a change of 20%, against a bar of 13% and 44% for predicting no change", "least_change_taken_as_resolved": "22%"}, "refractive index": {"bar": "missed, with an error in a change of 11%, against a bar of 3.5% and 22% for predicting no change", "least_change_taken_as_resolved": "13%"}, "mean bond length": {"bar": "missed, with an error in a change of 2.7% among films, against a bar of 2% and 22% for predicting no change", "least_change_taken_as_resolved": "4%"}, "mean coordination number": {"bar": "missed, with an error in a change of 13% (15% among films), against a bar of 10% and 69% for predicting no change", "least_change_taken_as_resolved": "17%"}}, "failed": {"Tauc gap, between like materials": "an error in a change of 29%, against a bar of 9% and 24% for predicting no change"}}, "atoms_in_the_cell": {"As": 14, "Ge": 18, "Si": 19, "Te": 44}, "density_g_per_cm3": 4.944, "youngs_modulus_gpa": null, "mean_coordination": 2.968, "mean_bond_length_angstrom": 2.565, "formation_energy_ev_per_atom": 0.058, "refractive_index": 4.123, "tauc_gap_ev": 0.51, "bulk_modulus_gpa": null, "shear_modulus_gpa": null, "hse06_gap_between_levels_at_gamma_ev": 0.707, "failures": ["It gave no response to a field. As VASP had left it, its gap in r²SCAN is under 0.25 eV, which is too narrow for a finite field."], "structure_from_the_learned_potential": {"cubic_cell_side_angstrom": 14.204, "positions_angstrom": {"As": [[9.033, 6.395, 9.567], [11.289, 2.022, 11.49], [10.425, 9.149, 9.246], [5.812, 7.48, 7.314], [11.739, 5.363, 3.079], [11.2, 6.044, 10.766], [3.618, 10.518, 1.872], [7.06, 4.169, 5.665], [2.43, 6.872, 2.283], [8.894, 2.42, 0.048], [10.338, 8.853, 12.496], [1.766, 11.062, 8.859], [1.473, 3.849, 13.834], [14.128, 3.122, 4.92]], "Ge": [[7.873, 11.346, 8.679], [1.688, 8.807, 12.975], [11.24, 5.632, 6.86], [8.06, 11.367, 0.575], [9.403, 13.437, 8.881], [1.051, 6.799, 11.51], [2.318, 1.279, 12.155], [1.971, 4.52, 5.021], [5.487, 4.744, 2.184], [7.864, 4.618, 10.824], [6.549, 2.843, 0.916], [8.867, 2.518, 11.789], [13.973, 10.179, 9.916], [13.627, 3.873, 2.594], [11.045, 11.648, 6.044], [14.048, 12.622, 13.436], [5.938, 0.706, 8.611], [6.344, 0.622, 2.196]], "Si": [[8.428, 7.982, 11.28], [13.981, 4.852, 12.458], [11.779, 7.171, 8.769], [9.202, 5.35, 5.458], [6.481, 5.867, 4.084], [6.582, 13.087, 5.648], [8.807, 11.996, 2.813], [12.959, 5.254, 5.147], [0.758, 11.184, 6.671], [1.814, 13.366, 9.448], [12.125, 3.424, 13.26], [1.906, 8.951, 1.18], [0.326, 13.383, 5.972], [3.488, 4.759, 13.033], [0.791, 5.398, 1.306], [11.789, 3.814, 10.04], [3.672, 11.94, 14.187], [1.774, 11.352, 3.194], [5.539, 5.105, 7.264]], "Te": [[3.339, 3.471, 2.969], [1.997, 0.519, 7.342], [8.87, 0.271, 2.786], [3.207, 4.128, 7.277], [2.565, 14.177, 0.327], [10.181, 3.499, 4.029], [13.223, 6.816, 0.213], [9.813, 8.279, 0.749], [7.656, 0.287, 10.758], [10.988, 11.046, 3.408], [0.742, 6.875, 5.023], [8.575, 7.265, 3.912], [12.993, 9.731, 6.13], [12.215, 14.147, 6.277], [7.114, 8.985, 0.782], [8.979, 9.525, 7.085], [14.071, 10.057, 2.102], [11.785, 11.469, 9.414], [10.136, 4.743, 14.1], [14.177, 14.092, 11.05], [2.724, 10.416, 5.323], [0.082, 3.827, 9.995], [6.072, 13.036, 0.022], [5.94, 3.653, 9.35], [11.415, 13.042, 13.958], [3.971, 13.883, 10.654], [12.924, 1.912, 0.959], [3.497, 10.523, 12.098], [4.634, 7.335, 4.914], [3.797, 8.545, 8.457], [8.371, 0.392, 6.661], [5.114, 2.802, 12.914], [4.396, 6.548, 0.474], [9.549, 11.481, 12.494], [0.159, 7.684, 9.019], [6.908, 9.952, 10.732], [5.49, 12.032, 7.68], [4.934, 0.342, 4.415], [7.009, 6.315, 12.615], [13.65, 10.067, 12.505], [0.96, 13.724, 3.525], [7.026, 10.995, 4.31], [10.759, 3.257, 7.86], [3.415, 5.9, 10.815]]}}, "structure_relaxed_by_dft": {"cubic_cell_side_angstrom": 14.189, "positions_angstrom": {"As": [[9.11, 6.66, 9.44], [11.186, 1.983, 11.576], [10.431, 8.941, 9.059], [5.925, 7.408, 7.357], [11.732, 5.419, 3.104], [11.188, 6.056, 10.738], [3.449, 10.521, 1.922], [7.096, 4.089, 5.63], [2.461, 6.883, 2.229], [8.844, 2.448, 0.184], [10.329, 8.87, 12.297], [1.741, 11.032, 8.986], [1.455, 3.845, 13.78], [14.088, 3.109, 4.93]], "Ge": [[7.867, 11.239, 8.456], [1.664, 8.797, 12.921], [11.216, 5.538, 6.867], [8.183, 11.408, 0.457], [9.328, 13.321, 8.658], [1.043, 6.793, 11.451], [2.416, 1.297, 12.18], [1.978, 4.477, 5.051], [5.44, 4.657, 2.239], [8.069, 4.545, 10.623], [6.47, 2.833, 0.889], [8.76, 2.451, 11.868], [13.743, 10.251, 9.814], [13.621, 3.926, 2.606], [11.012, 11.913, 6.264], [14.139, 12.472, 13.45], [5.938, 0.75, 8.601], [6.255, 0.621, 2.141]], "Si": [[8.325, 7.988, 11.259], [13.921, 4.849, 12.419], [11.847, 7.071, 8.709], [9.222, 5.258, 5.401], [6.457, 5.805, 4.095], [6.529, 13.005, 5.565], [8.85, 11.986, 2.757], [12.948, 5.222, 5.166], [0.803, 11.208, 6.806], [1.889, 13.321, 9.51], [12.041, 3.454, 13.28], [1.82, 8.927, 1.137], [0.4, 13.398, 6.126], [3.451, 4.765, 12.981], [0.825, 5.39, 1.277], [11.64, 3.774, 10.111], [3.6, 12.022, 0.091], [1.58, 11.229, 3.272], [5.627, 5.009, 7.299]], "Te": [[3.217, 3.451, 2.932], [2.15, 0.526, 7.423], [8.759, 0.286, 2.729], [3.298, 4.037, 7.24], [2.584, 0.125, 0.444], [10.277, 3.429, 3.991], [13.162, 6.718, 0.183], [9.856, 8.502, 0.624], [7.676, 0.191, 10.657], [11.212, 11.8, 3.499], [0.783, 6.82, 5.112], [8.583, 7.094, 3.759], [12.922, 9.908, 6.285], [12.363, 0.115, 6.638], [7.133, 9.033, 0.656], [9.043, 9.445, 6.893], [13.907, 9.8, 2.221], [11.671, 11.92, 9.594], [10.032, 4.786, 14.096], [0.105, 14.088, 11.172], [2.696, 10.397, 5.366], [14.162, 3.776, 9.978], [6.037, 13.041, 0.063], [5.938, 3.529, 9.377], [11.504, 12.816, 13.957], [4.082, 13.841, 10.699], [12.827, 1.972, 1.018], [3.476, 10.588, 12.184], [4.678, 7.294, 5.009], [3.936, 8.515, 8.524], [8.281, 0.423, 6.498], [5.078, 2.81, 12.866], [4.451, 6.481, 0.512], [9.703, 11.546, 12.16], [0.213, 7.701, 8.977], [6.957, 10.058, 10.66], [5.458, 11.785, 7.515], [4.805, 0.179, 4.296], [6.958, 6.203, 12.423], [13.576, 10.016, 12.456], [0.746, 13.59, 3.606], [7.138, 10.901, 4.281], [10.547, 3.244, 7.95], [3.438, 5.967, 10.78]]}}, "structure_as_vasp_had_left_it": {"cubic_cell_side_angstrom": 14.192, "positions_angstrom": {"As": [[9.097, 6.466, 9.477], [11.22, 1.983, 11.56], [10.428, 9.055, 9.18], [5.927, 7.429, 7.321], [11.722, 5.481, 3.095], [11.238, 6.03, 10.772], [3.481, 10.56, 1.926], [7.089, 4.105, 5.603], [2.46, 6.876, 2.233], [8.856, 2.458, 0.185], [10.337, 8.865, 12.379], [1.801, 11.056, 8.938], [1.433, 3.842, 13.787], [14.049, 3.156, 4.945]], "Ge": [[7.881, 11.308, 8.499], [1.763, 8.747, 12.925], [11.198, 5.62, 6.873], [8.098, 11.423, 0.502], [9.416, 13.371, 8.67], [1.042, 6.773, 11.428], [2.368, 1.303, 12.195], [1.971, 4.482, 5.035], [5.436, 4.668, 2.216], [7.969, 4.58, 10.74], [6.49, 2.85, 0.878], [8.792, 2.451, 11.86], [13.91, 10.181, 9.879], [13.599, 3.959, 2.609], [11.001, 11.82, 6.282], [14.153, 12.439, 13.456], [5.95, 0.718, 8.561], [6.328, 0.664, 2.175]], "Si": [[8.417, 8.004, 11.185], [13.916, 4.831, 12.384], [11.791, 7.126, 8.751], [9.202, 5.304, 5.412], [6.445, 5.827, 4.073], [6.519, 13.035, 5.579], [8.833, 11.985, 2.789], [12.938, 5.292, 5.164], [0.786, 11.219, 6.782], [1.865, 13.346, 9.503], [12.053, 3.446, 13.278], [1.874, 8.939, 1.139], [0.341, 13.404, 6.105], [3.438, 4.733, 12.973], [0.803, 5.412, 1.264], [11.719, 3.768, 10.088], [3.59, 12.041, 0.076], [1.59, 11.264, 3.244], [5.624, 5.035, 7.262]], "Te": [[3.213, 3.446, 2.908], [2.089, 0.543, 7.403], [8.838, 0.29, 2.746], [3.307, 4.038, 7.225], [2.554, 0.129, 0.462], [10.258, 3.49, 3.987], [13.152, 6.747, 0.175], [9.798, 8.448, 0.683], [7.69, 0.192, 10.628], [11.124, 11.44, 3.545], [0.806, 6.847, 5.087], [8.554, 7.165, 3.804], [12.955, 9.856, 6.222], [12.282, 0.097, 6.552], [7.074, 9.042, 0.636], [9.052, 9.432, 7.003], [13.942, 9.815, 2.17], [11.778, 11.652, 9.53], [10.039, 4.796, 14.073], [0.045, 14.045, 11.151], [2.704, 10.452, 5.347], [0.043, 3.723, 9.95], [6.021, 13.097, 0.078], [5.967, 3.545, 9.32], [11.516, 12.781, 13.989], [4.05, 13.881, 10.694], [12.794, 1.981, 1.046], [3.531, 10.585, 12.185], [4.65, 7.309, 4.969], [3.97, 8.503, 8.55], [8.281, 0.436, 6.534], [5.08, 2.785, 12.847], [4.424, 6.481, 0.48], [9.617, 11.502, 12.276], [0.209, 7.679, 8.933], [6.97, 10.042, 10.665], [5.452, 11.849, 7.553], [4.84, 0.267, 4.312], [6.95, 6.331, 12.45], [13.644, 9.948, 12.478], [0.712, 13.607, 3.59], [7.089, 10.926, 4.307], [10.576, 3.29, 7.937], [3.425, 5.874, 10.749]]}}, "notes_on_the_results": {"why_null": "Values of youngs_modulus_gpa, bulk_modulus_gpa and shear_modulus_gpa that aren't known to be sound are left out."}, "run_times": ["melt and quench on a learned NEP in LAMMPS, and an anneal on PET-MAD-S 1.6, 6 runs (95 to 101 atoms): 695 to 1,445 s each on 4 vCPUs (AMD EPYC, Intel Xeon).", "r²SCAN+rVV10 relaxation in our DFT code, 6 runs (95 to 101 atoms): 60 to 158 s each on 8 vCPUs (AMD EPYC).", "r²SCAN optical spectrum and HSE06 levels in our DFT code, 6 runs (95 to 101 atoms): 120 to 347 s each on 16 vCPUs (AMD EPYC, Intel Xeon)."]}